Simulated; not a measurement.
{"formula": "In2GeSe", "space_group": "I-42d", "property": "Pockels effect", "method": {"name": "r²SCAN perturbation theory for χ⁽²⁾, the Raman tensors and the Born charges, and r²SCAN+rVV10 finite displacements for the vibrations at Γ, in a clamped cell at 0 K and at low optical frequency", "program": "The DFT code, with our own scripts for combining those by Veithen, Gonze and Ghosez's formula", "known_error": "The error of these figures isn't known, since our tests against measurement counted no such run."}, "caution": "Some of these results are doubtful; see the notes after them.", "values": {"largest_r_pm_per_V": null, "largest_n3r_pm_per_V": null, "largest_n3r_over_the_permittivity_along_the_field_pm_per_V": null}, "structure": {"cell": {"a": 6.122, "c": 12.458}, "sites": [["In", "8d", 0.2283, 0.25, 0.125], ["Ge", "4a", 0, 0, 0], ["Se", "4b", 0, 0, 0.5]], "relaxed_in": "r²SCAN+rVV10", "starting_structure": "a calculated one from the Alexandria database"}, "ground_state": {"method": "r²SCAN+rVV10", "program": "dft", "energy_above_hull_meV_per_atom": 15, "magnetic_order": "none"}, "notes_on_the_results": {"notes": ["This run failed a check, so its figures are only in these notes, as calculated, and aren't given as values. In r²SCAN+rVV10 the gap is only 0.22 eV, under our limit of 0.3 eV, below which a response of third order may be far off. In r²SCAN+rVV10 the least direct gap is only 0.22 eV, under our limit of 0.7 eV, below which a response of third order depends strongly on the gap, and may not be converged. In r²SCAN+rVV10 the least direct gap is only 0.22 eV, under our limit of 0.3 eV, below which the response to a field may not be converged.", "The electrons' response keeps r²SCAN's own gap, which is about 0.2 eV on its k-mesh, though a mesh can miss the band edges. The cell is clamped, as above its acoustic resonances, so the part that a piezoelectric strain adds is left out.", "r in pm/V, with its electrons' and its ions' parts in brackets, and x, y and z along a, b and c: r₆₃ = +6.46 (+8.54, −2.08), r₄₁ = +5.82 (+7.94, −2.13), and symmetry gives the rest.", "The largest coefficient for any polarisation of the light and direction of the field is 7.00 pm/V, for light polarised at θ = 58° from z and φ = 45° from x, and a field at θ = 48° from z and φ = 45° from x. The clamped permittivity along that field is 18.0.", "Of that coefficient, taken as positive, the electrons give +9.42 pm/V and the ions −2.42. The ions' largest parts come from the vibrations at 149 cm⁻¹ (−0.76 pm/V, with its kinetic energy 81% on Se and 11% on Ge), 248 cm⁻¹ (−0.57 pm/V, with 63% on Ge and 37% on In) and 71 cm⁻¹ (−0.47 pm/V, with 71% on In, 18% on Ge and 11% on Se).", "The electrons' refractive index n at low frequency is 3.633 for light polarised across c and 3.767 along it. A field E changes the refractive index n by −n³rE/2.", "The product n³r reaches 346 pm/V, for about the same light and field as r.", "The ratio of n³r to the clamped permittivity along the field reaches 19.5 pm/V, for about the same light and field as n³r.", "The remaining notes are on the crystal's structure and ground state.", "In r²SCAN+rVV10, a gap as narrow as this crystal's is often half the real one, or less."]}, "run_times": {"this_property": ["r²SCAN DFPT Raman tensors and χ⁽²⁾ with their ground state (8 atoms, 4×4×4 k-mesh, 7×7×7 k-mesh for the density and further k-points of its own for the field's response): 11 min on 16 vCPUs (AMD EPYC).", "r²SCAN+rVV10 finite-difference Γ-point phonons with their ground state (8 atoms, 200 k-points): 6.4 min on 4 vCPUs (Intel Xeon Platinum 8488C).", "r²SCAN DFPT permittivity and Born charges with their ground state (8 atoms, 200 k-points, 10×10×10 k-mesh for the density and further k-points of its own for the field's response): 5.5 min on 4 vCPUs (Intel Xeon Platinum 8488C).", "Together these used 3.9 vCPU-hours."]}}